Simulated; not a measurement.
{"series": "A molecule breaks one of a surface atom's bonds (the proton's relay: none; the surface: α-quartz SiO₂(0001) with 9.7 geminal silanols per nm²; the site: 1; the bond: to *O (a back bond); the atom's end groups: F₂; the atom's bonds to the solid: 2)", "what_changes": "the etchant", "about": "These values are gathered from the members' own records, and the series may have further members that aren't given here. A pair of members is compared in the methods that have both. The methods disagree on it if two put it in opposite orders, each by more than any stated margin, and it's otherwise too close to tell if one is within that margin. Signs are counted likewise. A percentage is null where the mean size is within the margin. Agreement between methods doesn't show that they're right.", "quantities": [{"quantity": "the barrier from the lowest earlier minimum on the surface to the saddle, in eV", "methods_and_checks": ["Plane-wave PAW DFT on slabs in the DFT code, with no zero-point terms. A learned potential proposed the structures, r²SCAN+rVV10 converged them, and any other method is a single point on those. Where 17 saddles from the same search were set against experiments, mostly for small molecules on silicon and metals, r²SCAN+rVV10's energy from the gas was off by 0.38 eV on average (70% of their mean size), and too low in 16. Against seven measured activation energies of eliminations from silanes, halodisilanes and germanes in the gas, r²SCAN+rVV10 with zero-point terms was off by 0.18 eV on average (8%), and missed our mark on the changes between like reactions (0.28 eV off, or about 100% of their mean size). On those molecules ωB97M-V (7%) and CCSD(T) (5%) met our marks. The highest step of one atom's removal didn't predict the measured activation energies of eight whole etches of Si and SiO₂, and missed our mark. Three of those, all by halogens or their atoms, had a stage for which no path to a stable product was found, and the other five were off by 0.8 eV on average (about 80%). RPBE has no dispersion term, so can put a state that dispersion binds, as it does a large adsorbed molecule, far too high. The methods' agreement is therefore also counted without it. A value “on a cluster” is a hybrid's on the slab, corrected to the named method on a cluster that is cut from it, and so isn't independent of that hybrid's."], "members": [{"member": "HCOOH", "r²SCAN+rVV10": 1.8, "CCSD(T) on a cluster": 1.93, "HSE06-D3(BJ)": 1.96, "rev-vdW-DF2": 1.89, "RPBE": 2.23, "ωB97M-V": 1.84}, {"member": "HCl", "note": "Only a later part of the step has a saddle."}, {"member": "HF", "note": "Its own record lists a doubt.", "r²SCAN+rVV10": 1.48, "CCSD(T) on a cluster": 1.69, "HSE06-D3(BJ)": 1.58, "rev-vdW-DF2": 1.45, "RPBE": 1.62, "ωB97M-V": 1.58}, {"member": "H₂O", "r²SCAN+rVV10": 1.39, "CCSD(T) on a cluster": 1.61, "HSE06-D3(BJ)": 1.48, "rev-vdW-DF2": 1.37, "RPBE": 1.7, "ωB97M-V": 1.49}], "agreement": {"margin": 0.03, "all methods but CCSD(T) on a cluster and RPBE": {"on_each_member's_sign": {"agree": 3, "disagree": 0}, "on_each_pair's_order": {"agree": 3, "disagree": 0}}, "all methods": {"on_each_member's_sign": {"agree": 3, "disagree": 0}, "on_each_pair's_order": {"agree": 2, "disagree": 1}}, "HSE06-D3(BJ) against r²SCAN+rVV10": {"on_each_member's_sign": {"agree": 3, "disagree": 0}, "on_each_pair's_order": {"agree": 3, "disagree": 0}, "mean_difference": 0.117, "mean_absolute_difference_as_percent_of_the_mean_size": 7.5, "mean_absolute_difference_in_changes_between_members_as_percent_of_their_mean_size": 17.1}, "rev-vdW-DF2 against r²SCAN+rVV10": {"on_each_member's_sign": {"agree": 3, "disagree": 0}, "on_each_pair's_order": {"agree": 3, "disagree": 0}, "mean_difference": 0.0133, "mean_absolute_difference_as_percent_of_the_mean_size": 3.0, "mean_absolute_difference_in_changes_between_members_as_percent_of_their_mean_size": 29.3}, "ωB97M-V against r²SCAN+rVV10": {"on_each_member's_sign": {"agree": 3, "disagree": 0}, "on_each_pair's_order": {"agree": 3, "disagree": 0}, "mean_difference": 0.08, "mean_absolute_difference_as_percent_of_the_mean_size": 5.1, "mean_absolute_difference_in_changes_between_members_as_percent_of_their_mean_size": 14.6}, "CCSD(T) on a cluster against r²SCAN+rVV10": {"on_each_member's_sign": {"agree": 3, "disagree": 0}, "on_each_pair's_order": {"agree": 3, "disagree": 0}, "mean_difference": 0.187, "mean_absolute_difference_as_percent_of_the_mean_size": 12.0, "mean_absolute_difference_in_changes_between_members_as_percent_of_their_mean_size": 22.0}, "RPBE against r²SCAN+rVV10": {"on_each_member's_sign": {"agree": 3, "disagree": 0}, "on_each_pair's_order": {"agree": 2, "disagree": 1}, "mean_difference": 0.293, "mean_absolute_difference_as_percent_of_the_mean_size": 18.8, "mean_absolute_difference_in_changes_between_members_as_percent_of_their_mean_size": 70.7}}}, {"quantity": "the largest rise on the whole way from the reactants to the products, any desorption included, in eV", "methods_and_checks": ["Plane-wave PAW DFT on slabs in the DFT code, with no zero-point terms. A learned potential proposed the structures, r²SCAN+rVV10 converged them, and any other method is a single point on those. Where 17 saddles from the same search were set against experiments, mostly for small molecules on silicon and metals, r²SCAN+rVV10's energy from the gas was off by 0.38 eV on average (70% of their mean size), and too low in 16. Against seven measured activation energies of eliminations from silanes, halodisilanes and germanes in the gas, r²SCAN+rVV10 with zero-point terms was off by 0.18 eV on average (8%), and missed our mark on the changes between like reactions (0.28 eV off, or about 100% of their mean size). On those molecules ωB97M-V (7%) and CCSD(T) (5%) met our marks. The highest step of one atom's removal didn't predict the measured activation energies of eight whole etches of Si and SiO₂, and missed our mark. Three of those, all by halogens or their atoms, had a stage for which no path to a stable product was found, and the other five were off by 0.8 eV on average (about 80%). RPBE has no dispersion term, so can put a state that dispersion binds, as it does a large adsorbed molecule, far too high. The methods' agreement is therefore also counted without it. A value “on a cluster” is a hybrid's on the slab, corrected to the named method on a cluster that is cut from it, and so isn't independent of that hybrid's."], "members": [{"member": "HCOOH", "r²SCAN+rVV10": 1.8, "CCSD(T) on a cluster": 1.93, "HSE06-D3(BJ)": 1.96, "rev-vdW-DF2": 1.89, "RPBE": 2.23, "ωB97M-V": 1.84}, {"member": "HCl", "note": "Only a later part of the step has a saddle."}, {"member": "HF", "note": "Its own record lists a doubt.", "r²SCAN+rVV10": 1.48, "CCSD(T) on a cluster": 1.69, "HSE06-D3(BJ)": 1.58, "rev-vdW-DF2": 1.45, "RPBE": 1.62, "ωB97M-V": 1.58}, {"member": "H₂O", "r²SCAN+rVV10": 1.39, "CCSD(T) on a cluster": 1.61, "HSE06-D3(BJ)": 1.48, "rev-vdW-DF2": 1.37, "RPBE": 1.7, "ωB97M-V": 1.49}], "agreement": {"margin": 0.03, "all methods but CCSD(T) on a cluster and RPBE": {"on_each_member's_sign": {"agree": 3, "disagree": 0}, "on_each_pair's_order": {"agree": 3, "disagree": 0}}, "all methods": {"on_each_member's_sign": {"agree": 3, "disagree": 0}, "on_each_pair's_order": {"agree": 2, "disagree": 1}}, "HSE06-D3(BJ) against r²SCAN+rVV10": {"on_each_member's_sign": {"agree": 3, "disagree": 0}, "on_each_pair's_order": {"agree": 3, "disagree": 0}, "mean_difference": 0.117, "mean_absolute_difference_as_percent_of_the_mean_size": 7.5, "mean_absolute_difference_in_changes_between_members_as_percent_of_their_mean_size": 17.1}, "rev-vdW-DF2 against r²SCAN+rVV10": {"on_each_member's_sign": {"agree": 3, "disagree": 0}, "on_each_pair's_order": {"agree": 3, "disagree": 0}, "mean_difference": 0.0133, "mean_absolute_difference_as_percent_of_the_mean_size": 3.0, "mean_absolute_difference_in_changes_between_members_as_percent_of_their_mean_size": 29.3}, "ωB97M-V against r²SCAN+rVV10": {"on_each_member's_sign": {"agree": 3, "disagree": 0}, "on_each_pair's_order": {"agree": 3, "disagree": 0}, "mean_difference": 0.08, "mean_absolute_difference_as_percent_of_the_mean_size": 5.1, "mean_absolute_difference_in_changes_between_members_as_percent_of_their_mean_size": 14.6}, "CCSD(T) on a cluster against r²SCAN+rVV10": {"on_each_member's_sign": {"agree": 3, "disagree": 0}, "on_each_pair's_order": {"agree": 3, "disagree": 0}, "mean_difference": 0.187, "mean_absolute_difference_as_percent_of_the_mean_size": 12.0, "mean_absolute_difference_in_changes_between_members_as_percent_of_their_mean_size": 22.0}, "RPBE against r²SCAN+rVV10": {"on_each_member's_sign": {"agree": 3, "disagree": 0}, "on_each_pair's_order": {"agree": 2, "disagree": 1}, "mean_difference": 0.293, "mean_absolute_difference_as_percent_of_the_mean_size": 18.8, "mean_absolute_difference_in_changes_between_members_as_percent_of_their_mean_size": 70.7}}}, {"quantity": "the saddle's energy from the gas, in eV", "methods_and_checks": ["Plane-wave PAW DFT on slabs in the DFT code, with no zero-point terms. A learned potential proposed the structures, r²SCAN+rVV10 converged them, and any other method is a single point on those. Where 17 saddles from the same search were set against experiments, mostly for small molecules on silicon and metals, r²SCAN+rVV10's energy from the gas was off by 0.38 eV on average (70% of their mean size), and too low in 16. Against seven measured activation energies of eliminations from silanes, halodisilanes and germanes in the gas, r²SCAN+rVV10 with zero-point terms was off by 0.18 eV on average (8%), and missed our mark on the changes between like reactions (0.28 eV off, or about 100% of their mean size). On those molecules ωB97M-V (7%) and CCSD(T) (5%) met our marks. The highest step of one atom's removal didn't predict the measured activation energies of eight whole etches of Si and SiO₂, and missed our mark. Three of those, all by halogens or their atoms, had a stage for which no path to a stable product was found, and the other five were off by 0.8 eV on average (about 80%). RPBE has no dispersion term, so can put a state that dispersion binds, as it does a large adsorbed molecule, far too high. The methods' agreement is therefore also counted without it. A value “on a cluster” is a hybrid's on the slab, corrected to the named method on a cluster that is cut from it, and so isn't independent of that hybrid's."], "members": [{"member": "HCOOH", "r²SCAN+rVV10": 1.02, "CCSD(T) on a cluster": 1.23, "HSE06-D3(BJ)": 1.21, "rev-vdW-DF2": 1.18, "RPBE": 2.01, "ωB97M-V": 1.16}, {"member": "HCl", "note": "Only a later part of the step has a saddle."}, {"member": "HF", "note": "Its own record lists a doubt.", "r²SCAN+rVV10": 0.78, "CCSD(T) on a cluster": 1.06, "HSE06-D3(BJ)": 0.95, "rev-vdW-DF2": 0.84, "RPBE": 1.26, "ωB97M-V": 0.94}, {"member": "H₂O", "r²SCAN+rVV10": 0.66, "CCSD(T) on a cluster": 0.93, "HSE06-D3(BJ)": 0.8, "rev-vdW-DF2": 0.71, "RPBE": 1.34, "ωB97M-V": 0.8}], "agreement": {"margin": 0.03, "all methods but CCSD(T) on a cluster and RPBE": {"on_each_member's_sign": {"agree": 3, "disagree": 0}, "on_each_pair's_order": {"agree": 3, "disagree": 0}}, "all methods": {"on_each_member's_sign": {"agree": 3, "disagree": 0}, "on_each_pair's_order": {"agree": 2, "disagree": 1}}, "HSE06-D3(BJ) against r²SCAN+rVV10": {"on_each_member's_sign": {"agree": 3, "disagree": 0}, "on_each_pair's_order": {"agree": 3, "disagree": 0}, "mean_difference": 0.167, "mean_absolute_difference_as_percent_of_the_mean_size": 20.3, "mean_absolute_difference_in_changes_between_members_as_percent_of_their_mean_size": 13.9}, "rev-vdW-DF2 against r²SCAN+rVV10": {"on_each_member's_sign": {"agree": 3, "disagree": 0}, "on_each_pair's_order": {"agree": 3, "disagree": 0}, "mean_difference": 0.09, "mean_absolute_difference_as_percent_of_the_mean_size": 11.0, "mean_absolute_difference_in_changes_between_members_as_percent_of_their_mean_size": 30.6}, "ωB97M-V against r²SCAN+rVV10": {"on_each_member's_sign": {"agree": 3, "disagree": 0}, "on_each_pair's_order": {"agree": 3, "disagree": 0}, "mean_difference": 0.147, "mean_absolute_difference_as_percent_of_the_mean_size": 17.9, "mean_absolute_difference_in_changes_between_members_as_percent_of_their_mean_size": 5.6}, "CCSD(T) on a cluster against r²SCAN+rVV10": {"on_each_member's_sign": {"agree": 3, "disagree": 0}, "on_each_pair's_order": {"agree": 3, "disagree": 0}, "mean_difference": 0.253, "mean_absolute_difference_as_percent_of_the_mean_size": 30.9, "mean_absolute_difference_in_changes_between_members_as_percent_of_their_mean_size": 19.4}, "RPBE against r²SCAN+rVV10": {"on_each_member's_sign": {"agree": 3, "disagree": 0}, "on_each_pair's_order": {"agree": 2, "disagree": 1}, "mean_difference": 0.717, "mean_absolute_difference_as_percent_of_the_mean_size": 87.4, "mean_absolute_difference_in_changes_between_members_as_percent_of_their_mean_size": 141.7}}}, {"quantity": "the adsorption energy, in eV", "methods_and_checks": ["Plane-wave PAW DFT on slabs in the DFT code, with no zero-point terms. A learned potential proposed the structures, r²SCAN+rVV10 converged them, and any other method is a single point on those. Where 17 saddles from the same search were set against experiments, mostly for small molecules on silicon and metals, r²SCAN+rVV10's energy from the gas was off by 0.38 eV on average (70% of their mean size), and too low in 16. Against seven measured activation energies of eliminations from silanes, halodisilanes and germanes in the gas, r²SCAN+rVV10 with zero-point terms was off by 0.18 eV on average (8%), and missed our mark on the changes between like reactions (0.28 eV off, or about 100% of their mean size). On those molecules ωB97M-V (7%) and CCSD(T) (5%) met our marks. The highest step of one atom's removal didn't predict the measured activation energies of eight whole etches of Si and SiO₂, and missed our mark. Three of those, all by halogens or their atoms, had a stage for which no path to a stable product was found, and the other five were off by 0.8 eV on average (about 80%). RPBE has no dispersion term, so can put a state that dispersion binds, as it does a large adsorbed molecule, far too high. The methods' agreement is therefore also counted without it. A value “on a cluster” is a hybrid's on the slab, corrected to the named method on a cluster that is cut from it, and so isn't independent of that hybrid's."], "members": [{"member": "HCOOH", "r²SCAN+rVV10": -0.78, "CCSD(T) on a cluster": -0.7, "HSE06-D3(BJ)": -0.74, "rev-vdW-DF2": -0.71, "RPBE": -0.21, "ωB97M-V": -0.69}, {"member": "HCl", "note": "Its own record lists a doubt. Its path starts with one bond already parted, for which no saddle was located.", "CCSD(T) on a cluster": -0.48, "HSE06-D3(BJ)": -0.52, "rev-vdW-DF2": -0.49, "RPBE": -0.17, "ωB97M-V": -0.48}, {"member": "HF", "note": "Its own record lists a doubt.", "r²SCAN+rVV10": -0.7, "CCSD(T) on a cluster": -0.63, "HSE06-D3(BJ)": -0.62, "rev-vdW-DF2": -0.62, "RPBE": -0.36, "ωB97M-V": -0.64}, {"member": "H₂O", "CCSD(T) on a cluster": -0.69, "HSE06-D3(BJ)": -0.67, "rev-vdW-DF2": -0.66, "RPBE": -0.36, "ωB97M-V": -0.68}]}, {"quantity": "the reaction energy, in eV", "methods_and_checks": ["Plane-wave PAW DFT on slabs in the DFT code, with no zero-point terms. A learned potential proposed the structures, r²SCAN+rVV10 converged them, and any other method is a single point on those. Where 17 saddles from the same search were set against experiments, mostly for small molecules on silicon and metals, r²SCAN+rVV10's energy from the gas was off by 0.38 eV on average (70% of their mean size), and too low in 16. Against seven measured activation energies of eliminations from silanes, halodisilanes and germanes in the gas, r²SCAN+rVV10 with zero-point terms was off by 0.18 eV on average (8%), and missed our mark on the changes between like reactions (0.28 eV off, or about 100% of their mean size). On those molecules ωB97M-V (7%) and CCSD(T) (5%) met our marks. The highest step of one atom's removal didn't predict the measured activation energies of eight whole etches of Si and SiO₂, and missed our mark. Three of those, all by halogens or their atoms, had a stage for which no path to a stable product was found, and the other five were off by 0.8 eV on average (about 80%). RPBE has no dispersion term, so can put a state that dispersion binds, as it does a large adsorbed molecule, far too high. The methods' agreement is therefore also counted without it. A value “on a cluster” is a hybrid's on the slab, corrected to the named method on a cluster that is cut from it, and so isn't independent of that hybrid's."], "members": [{"member": "HCOOH", "note": "It's to the lowest product found. The path's own is +0.57 eV in r²SCAN+rVV10.", "r²SCAN+rVV10": 0.05, "CCSD(T) on a cluster": 0.12, "HSE06-D3(BJ)": 0.18, "rev-vdW-DF2": 0.18, "RPBE": 0.88, "ωB97M-V": 0.1}, {"member": "HCl", "note": "Its own record lists a doubt. It's to the lowest product found, which is at another bond or site than the path. The path's own is +0.66 eV in r²SCAN+rVV10.", "r²SCAN+rVV10": 0.14, "CCSD(T) on a cluster": 0.27, "HSE06-D3(BJ)": 0.21, "rev-vdW-DF2": 0.25, "RPBE": 0.7, "ωB97M-V": 0.18}, {"member": "HF", "note": "Its own record lists a doubt. It's to the lowest product found, which is at another bond or site than the path. The path's own is -0.19 eV in r²SCAN+rVV10.", "r²SCAN+rVV10": -0.45, "CCSD(T) on a cluster": -0.3, "HSE06-D3(BJ)": -0.27, "rev-vdW-DF2": -0.29, "RPBE": 0.11, "ωB97M-V": -0.37}, {"member": "H₂O", "note": "It's to the lowest product found. The path's own is -0.35 eV in r²SCAN+rVV10. ", "r²SCAN+rVV10": -0.46, "CCSD(T) on a cluster": -0.34, "HSE06-D3(BJ)": -0.33, "rev-vdW-DF2": -0.36, "RPBE": 0.05, "ωB97M-V": -0.41}], "agreement": {"margin": 0.03, "all methods but CCSD(T) on a cluster and RPBE": {"on_each_member's_sign": {"agree": 4, "disagree": 0}, "on_each_pair's_order": {"agree": 4, "disagree": 0, "too_close_to_tell": 2}}, "all methods": {"on_each_member's_sign": {"agree": 2, "disagree": 2}, "on_each_pair's_order": {"agree": 4, "disagree": 1, "too_close_to_tell": 1}}, "HSE06-D3(BJ) against r²SCAN+rVV10": {"on_each_member's_sign": {"agree": 4, "disagree": 0}, "on_each_pair's_order": {"agree": 4, "disagree": 0, "too_close_to_tell": 2}, "mean_difference": 0.128, "mean_absolute_difference_as_percent_of_the_mean_size": 46.4, "mean_absolute_difference_in_changes_between_members_as_percent_of_their_mean_size": 14.3}, "rev-vdW-DF2 against r²SCAN+rVV10": {"on_each_member's_sign": {"agree": 4, "disagree": 0}, "on_each_pair's_order": {"agree": 5, "disagree": 0, "too_close_to_tell": 1}, "mean_difference": 0.125, "mean_absolute_difference_as_percent_of_the_mean_size": 45.5, "mean_absolute_difference_in_changes_between_members_as_percent_of_their_mean_size": 8.7}, "ωB97M-V against r²SCAN+rVV10": {"on_each_member's_sign": {"agree": 4, "disagree": 0}, "on_each_pair's_order": {"agree": 5, "disagree": 0, "too_close_to_tell": 1}, "mean_difference": 0.055, "mean_absolute_difference_as_percent_of_the_mean_size": 20.0, "mean_absolute_difference_in_changes_between_members_as_percent_of_their_mean_size": 5.2}, "CCSD(T) on a cluster against r²SCAN+rVV10": {"on_each_member's_sign": {"agree": 4, "disagree": 0}, "on_each_pair's_order": {"agree": 5, "disagree": 0, "too_close_to_tell": 1}, "mean_difference": 0.118, "mean_absolute_difference_as_percent_of_the_mean_size": 42.7, "mean_absolute_difference_in_changes_between_members_as_percent_of_their_mean_size": 10.9}, "RPBE against r²SCAN+rVV10": {"on_each_member's_sign": {"agree": 2, "disagree": 2}, "on_each_pair's_order": {"agree": 4, "disagree": 1, "too_close_to_tell": 1}, "mean_difference": 0.615, "mean_absolute_difference_as_percent_of_the_mean_size": 223.6, "mean_absolute_difference_in_changes_between_members_as_percent_of_their_mean_size": 41.7}}}]}